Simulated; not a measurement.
{"formula": "MnInCr4Se8", "space_group": "F-43m", "property": "phonon spectrum", "method": {"name": "harmonic phonons by finite displacements in r²SCAN", "program": "The DFT code for the forces and phonopy 4.13 for the interpolation, with our own scripts for the force constants and sums", "known_error": "In our tests on crystals that r²SCAN makes magnetic metals, the highest optical frequency at Γ, without any longitudinal shift, was typically 4% from the measured one and at worst 19% (12 crystals), but it gave a stable ferromagnet (hcp Co) a large imaginary mode in two programs."}, "notes": ["The force constants are from frozen waves at 3 distinct wavevectors, on a superlattice that is at least 15 Å across.", "The electrons are smeared by 0.15 eV, which weakens any anomaly that comes from the Fermi surface.", "The sums over the modes are given whether or not the crystal survives to each temperature, and leave out anharmonicity, thermal expansion, the electrons' part and the spins' part.", "The k-points can move a metal's low modes far: in our tests a denser mesh raised one by half in one metal, and made a large imaginary one real in another.", "An instability that the Fermi surface causes between the calculated wavevectors could be missed, as could a weak one to a uniform strain.", "The Debye temperature is that of a Debye spectrum with the same mean frequency, and can lie far from the usual one, which rests on the sound waves.", "The dispersion's lines are in the reciprocal axes of the conventional cell, and run from Γ up to the wave that doubles the primitive cell. A point with * is interpolated, which is least sure for the lowest branches, and can make a real mode imaginary.", "The remaining notes are on the crystal's structure and ground state.", "Without a U, r²SCAN can turn an insulating sulfide or selenide with moments into a metal, as r²SCAN did GaV₄S₈ in our tests, though most such metals had no gap in HSE06 either.", "r²SCAN can give a metal moments that are too large, or that the real one lacks, and can choose the wrong order."], "values": {"has_imaginary_modes": false, "highest_frequency_cm-1": 270, "optical_frequencies_at_gamma_cm-1": [77, 77, 77, 89, 89, 89, 96, 96, 96, 128, 128, 128, 129, 129, 140, 140, 160, 160, 160, 194, 199, 199, 199, 209, 210, 210, 210, 219, 219, 225, 225, 225, 251, 251, 251, 264, 264, 264, 264], "frequencies_at_zone_boundary_cm-1": {"L": [43, 43, 60, 60, 81, 88, 88, 90, 105, 112, 113, 113, 121, 128, 128, 138, 138, 138, 146, 146, 153, 153, 168, 182, 202, 202, 206, 206, 218, 221, 221, 221, 226, 233, 233, 243, 243, 250, 252, 252, 260, 270], "X": [60, 60, 64, 64, 90, 95, 95, 100, 104, 107, 108, 108, 115, 126, 134, 134, 135, 136, 140, 142, 153, 153, 172, 176, 203, 203, 207, 207, 221, 221, 221, 228, 229, 229, 234, 237, 250, 250, 252, 252, 258, 262]}, "dispersion_cm-1": {"(ζ, 0, 0)": {"ζ = 0": [0, 0, 0, 77, 77, 77, 89, 89, 89, 96, 96, 96, 128, 128, 128, 129, 129, 140, 140, 160, 160, 160, 194, 199, 199, 199, 209, 210, 210, 210, 219, 219, 225, 225, 225, 251, 251, 251, 264, 264, 264, 264], "ζ = 1/2*": [36, 36, 61, 74, 74, 82, 88, 88, 96, 97, 103, 103, 121, 135, 136, 136, 136, 141, 143, 149, 153, 153, 178, 185, 201, 201, 209, 209, 216, 219, 220, 223, 224, 227, 227, 251, 251, 252, 258, 258, 258, 262], "ζ = 1": [60, 60, 64, 64, 90, 95, 95, 100, 104, 107, 108, 108, 115, 126, 134, 134, 135, 136, 140, 142, 153, 153, 172, 176, 203, 203, 207, 207, 221, 221, 221, 228, 229, 229, 234, 237, 250, 250, 252, 252, 258, 262]}, "(ζ, ζ, 0)": {"ζ = 0": [0, 0, 0, 77, 77, 77, 89, 89, 89, 96, 96, 96, 128, 128, 128, 129, 129, 140, 140, 160, 160, 160, 194, 199, 199, 199, 209, 210, 210, 210, 219, 219, 225, 225, 225, 251, 251, 251, 264, 264, 264, 264], "ζ = 1/2*": [39, 52, 66, 73, 82, 83, 86, 91, 97, 98, 102, 122, 124, 134, 136, 137, 137, 139, 143, 144, 148, 153, 172, 180, 202, 203, 206, 208, 218, 220, 221, 221, 226, 230, 233, 242, 250, 251, 252, 255, 259, 264], "ζ = 1": [60, 60, 64, 64, 90, 95, 95, 100, 104, 107, 108, 108, 115, 126, 134, 134, 135, 136, 140, 142, 153, 153, 172, 176, 203, 203, 207, 207, 221, 221, 221, 228, 229, 229, 234, 237, 250, 250, 252, 252, 258, 262]}, "(ζ, ζ, ζ)": {"ζ = 0": [0, 0, 0, 77, 77, 77, 89, 89, 89, 96, 96, 96, 128, 128, 128, 129, 129, 140, 140, 160, 160, 160, 194, 199, 199, 199, 209, 210, 210, 210, 219, 219, 225, 225, 225, 251, 251, 251, 264, 264, 264, 264], "ζ = 1/4*": [25, 25, 61, 72, 72, 84, 85, 87, 87, 102, 103, 103, 128, 128, 133, 136, 136, 142, 142, 148, 156, 156, 181, 187, 201, 201, 209, 209, 215, 220, 220, 221, 223, 227, 227, 249, 249, 253, 257, 257, 259, 267], "ζ = 1/2": [43, 43, 60, 60, 81, 88, 88, 90, 105, 112, 113, 113, 121, 128, 128, 138, 138, 138, 146, 146, 153, 153, 168, 182, 202, 202, 206, 206, 218, 221, 221, 221, 226, 233, 233, 243, 243, 250, 252, 252, 260, 270]}}, "density_of_states": {"bin_width_cm-1": 20, "percent_of_modes": [0, 1, 3, 6, 12, 6, 13, 11, 3, 1, 13, 13, 13, 3]}, "mean_frequency_cm-1": 164, "mean_frequency_by_element_cm-1": {"Mn": 158, "In": 120, "Cr": 209, "Se": 148}, "debye_temperature_of_the_mean_frequency_K": 315, "widest_gap_cm-1": 8, "branch_groups": [{"branches": 22, "range_cm-1": [0, 160], "kinetic_energy_percent": {"Se": 72, "Cr": 11}}, {"branches": 20, "range_cm-1": [168, 270], "kinetic_energy_percent": {"Cr": 48, "Se": 41}}], "zero_point_energy_meV_per_atom": 30.6, "vibrational_free_energy_meV_per_atom": {"50 K": 30, "100 K": 26, "200 K": 7, "298 K": -23, "600 K": -159, "1000 K": -398}, "vibrational_entropy_J_per_K_mol_atoms": {"50 K": 3.5, "100 K": 11.5, "200 K": 24.9, "298 K": 34.0, "600 K": 50.9, "1000 K": 63.5}, "isochoric_heat_capacity_J_per_K_mol_atoms": {"50 K": 7.2, "100 K": 15.9, "200 K": 21.9, "298 K": 23.5, "600 K": 24.6, "1000 K": 24.8}, "isochoric_specific_heat_at_298_K_J_per_g_K": 0.326, "mean_on_site_force_constant_N_per_m": {"Mn": 91, "In": 122, "Cr": 146, "Se": 117}, "rms_displacement_along_one_axis_at_298_K_Å": {"Mn": 0.103, "In": 0.099, "Cr": 0.092, "Se": 0.095}, "rms_displacement_along_one_axis_at_0_K_Å": {"Mn": 0.048, "In": 0.04, "Cr": 0.044, "Se": 0.042}}, "structure": {"cell": {"a": 10.8}, "sites": [["Mn", "4a", 0, 0, 0], ["In", "4c", 0.25, 0.25, 0.25], ["Cr", "16e", 0.6272, 0.6272, 0.6272], ["Se", "16e", 0.3896, 0.3896, 0.3896], ["Se", "16e", 0.8647, 0.8647, 0.8647]], "relaxed_in": "r²SCAN", "starting_structure": "a calculated one, made by putting other elements into a structure from the Materials Project or the Crystallography Open Database and relaxing it with the learned potential PET-OMat"}, "ground_state": {"method": "r²SCAN", "program": "dft", "energy_above_hull_meV_per_atom": 13, "magnetic_order": "ferromagnetic"}, "notes_on_the_results": {"notes": ["The zone's boundary is listed only where a wave doubles the cell. The softest mode there has 66% of its kinetic energy on Se and 22% on Cr, and moves the atoms mostly across the wavevector.", "The forces are those of its calculated ferromagnetic order at 0 K.", "The remaining notes are on the crystal's structure and ground state.", "The ground state's Fermi level lies about 0.7 eV above a gap of about 0.4 eV, with 1 electron between them for every 14 atoms."]}, "run_times": {"this_property": ["r²SCAN single point (14 atoms, 128 k-points, spin-polarised): 52 s on 4 vCPUs (AMD EPYC).", "r²SCAN single point, 24 runs (spin-polarised): from 41 s (14 atoms, 128 k-points) to 2.8 min (28 atoms, 64 k-points) on 16 vCPUs, summing to 38 min.", "phonopy, phonon spectrum and thermal properties from given force constants (14 atoms): 3 s on 4 vCPUs (AMD EPYC).", "phonopy, phonon density of states from given force constants (14 atoms): 3 s on 4 vCPUs (AMD EPYC).", "phonopy, phonon dispersion from given force constants (14 atoms): 2 s on 4 vCPUs (AMD EPYC).", "Together these used 10 vCPU-hours."]}}